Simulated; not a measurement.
{"formula": "Ba3CaIrO6", "space_group": "R-3c", "property": "lattice thermal conductivity", "of": {"temperature_K": 300}, "method": {"name": "the phonons' Boltzmann equation with three-phonon, four-phonon and isotope scattering but none by spins, and wave-like tunnelling between branches, on forces from r²SCAN", "program": "The DFT code, phono3py 4.13 and FourPhonon 1.3, with our own scripts for the force constants", "known_error": "Our test against measurement left out runs that failed such a check."}, "notes": ["The crystal is taken as perfectly ordered, and any mixing of its elements on one kind of site, as in a solid solution, would usually lower the conductivity, and greatly if their masses differ widely.", "Wavevectors q are in the reciprocal axes of the conventional cell.", "The values leave out spin–orbit coupling.", "The remaining notes are on the crystal's structure and ground state.", "The magnetic orders were compared without spin–orbit coupling, which is strong on Ir, and can change which is lowest.", "r²SCAN can choose the wrong magnetic order, or give one to a crystal that really has none."], "caution": "Some of these results are doubtful; see the notes after them.", "values": {"conductivity_W_per_m_K": null}, "structure": {"cell": {"a": 10.253, "c": 11.741}, "sites": [["Ba", "18e", 0.3623, 0, 0.25], ["Ca", "6a", 0, 0, 0.25], ["Ir", "6b", 0, 0, 0], ["O", "36f", 0.0183, 0.168, 0.3939]], "relaxed_in": "r²SCAN", "starting_structure": "a guess, made by putting other elements into another crystal's structure, and relaxing or resizing it with learned potentials"}, "ground_state": {"method": "r²SCAN", "program": "dft", "energy_above_hull_meV_per_atom": 0, "magnetic_order": "ferromagnetic", "kind_of_order_is_decided_in_this_method": false}, "notes_on_the_results": {"notes": ["The conductivity isn't settled, since the fitted force constants miss the cubic forces by 41.7%, where the limit is 25%. That is a failure of the fit, which in a magnet or a metal can come of the electrons changing their state as the atoms move.", "The solution itself came to 3.12 W/(m K), as a mean over directions. That and the figures below may be far off, and count as no values. The force constants were fitted to the forces in 62 randomly displaced supercells, without the long-range forces of Born charges, for which the crystal's gap in r²SCAN is too narrow.", "By direction, the solution came to 2.72 W/(m K) in the plane of a and b, and 3.92 along c.", "The forces are those of the ferromagnetic state that was calculated, at 0 K. Its spins then have less symmetry than the crystal, so the fit averages the force constants over their domains, and misses the harmonic forces by 10.5%. Heat that the spins carry is left out, and so is their scattering of phonons. That scattering would lower the lattice's part, above all where the spins are disordered. In our test at 300 K, MnF₂, MnO and MnTe, and NiO and Fe₂O₃ with a U, came out at 0.7 to 1.4 times their measured conductivities, but Cr₂O₃ at 3.4 times.", "The heat capacity is 2.21 MJ/(m³ K). In displacements as large as classical thermal motion's, the cubic forces are 18% of the harmonic ones. The strongest bonds set that figure, which says little of a loosely held atom. Over all the modes, most of which carry little heat, the phonons' widths are on average 3.2% of their frequencies. Four-phonon collisions make 2% of the scattering of those that carry the heat.", "Half of the heat is carried by phonons below 54 cm⁻¹, and nine tenths below 178, in a spectrum that reaches 572. Half is carried by free paths of over 19 nm, in modes that hold 1.2% of the heat capacity. Half is carried by phonons that are faster than 2.4 km/s, and half by those that live longer than 6.9 ps. These medians follow whichever modes still carry the heat, so more scattering can raise them.", "By frequency, in steps of 50 cm⁻¹ from zero, the shares of the heat are 46, 31, 12, 2, 3 and 1%, with 5% above 300. By branch, counted from the lowest at each wavevector, the first 6 carry 18, 22, 27, 3, 1 and 1%, and the other 60 together 27%.", "These are the 8 modes with the largest shares of the heat on this mesh of 375 wavevectors, each with its number of equivalent wavevectors, its frequency, speed and lifetime, and their joint share: branch 3 at q = (1/5, 0, 0), ×6, 35 cm⁻¹, 4.5 km/s, 28 ps, 7.8%; branch 3 at q = (0, 1/5, 1/5), ×6, 44 cm⁻¹, 4.4 km/s, 16 ps, 3.3%; branch 3 at q = (0, 0, 1/5), ×2, 29 cm⁻¹, 5.0 km/s, 38 ps, 3.2%; branch 3 at q = (1/5, 0, 1/5), ×6, 43 cm⁻¹, 4.3 km/s, 14 ps, 2.8%; branch 2 at q = (0, 1/5, 1/5), ×6, 26 cm⁻¹, 2.7 km/s, 30 ps, 2.4%; branch 2 at q = (1/5, 0, 1/5), ×6, 27 cm⁻¹, 2.8 km/s, 27 ps, 2.3%; branch 2 at q = (1/5, 0, 0), ×6, 20 cm⁻¹, 2.6 km/s, 24 ps, 2.2%; branch 1 at q = (1/5, 0, 0), ×6, 16 cm⁻¹, 2.2 km/s, 31 ps, 2.1%. The modes nearest Γ also stand for the longer waves that the mesh misses, so their shares, and those of the lowest frequencies, depend on the mesh.", "It would be 2% higher without four-phonon scattering, the same with one isotope of each element, and the same by relaxation times, which treat every collision as resisting the flow. Tunnelling between modes gives 13% of it, or 0.39 W/(m K), which is left out of the shares of the heat above. Our own correction for the longest sound waves, which phono3py's mesh samples poorly, gives 11% of the conductivity. In grains of 100 nm, whose walls scatter every phonon, it is 2.46 W/(m K), or 79% as much. That includes 0.40 W/(m K) of tunnelling, which was calculated again with the walls' scattering added to the modes' widths. Of the heat in those grains, tunnelling aside, half is carried below 63 cm⁻¹ and nine tenths below 212, and the lowest three branches carry 58%. With tunnelling, the conductivity within such a grain is 2.05 W/(m K) along a, 2.05 along b and 3.28 along c. Tunnelling isn't calculated again for the mean values without four-phonon scattering and with one isotope of each element, but is held at 0.39 W/(m K).", "By the fitted force constants, the lowest optical mode at Γ is 85 cm⁻¹, moving the atoms mostly perpendicular to c, with 96% of its kinetic energy on Ba; and the lowest mode of the waves that double the cell, at q = (1/2, 0, 1/2), is 52 cm⁻¹, moving the atoms mostly perpendicular to c, with 63% of its kinetic energy on Ba, 21% on Ir and 11% on O. A mode can be low because its atoms are heavy, so these shares needn't show which atom is held most loosely.", "A separate calculation of its harmonic spectrum, by frozen waves, found no imaginary mode at its own wavevectors.", "The remaining notes are on the crystal's structure and ground state.", "The magnetic order is undecided, since the lowest states are too close to rank with confidence.", "A distortion to a lower symmetry strains the crystal by up to 0.7% and shifts atoms by up to 0.04 Å, which is averaged out in the structure that is given.", "Without a U, the gap in r²SCAN of a compound with moments on an open d shell can be several times too narrow."]}, "run_times": {"this_property": ["Drawing of randomly displaced supercells: 2 s on 4 vCPUs (AMD EPYC).", "r²SCAN single point, 68 runs (spin-polarised): from 93 s (66 atoms, 18 k-points) to 11 min (110 atoms, 36 k-points) on 16 vCPUs (AMD EPYC), summing to 4.5 h.", "phono3py and FourPhonon, phonon Boltzmann transport with three-phonon scattering and randomly sampled four-phonon processes, after a fit of force constants to given forces (22 atoms, 375 three-phonon q-points): 7.5 min on 16 vCPUs (AMD EPYC).", "Together these used 74 vCPU-hours."]}}